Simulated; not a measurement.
{"formula": "Ba8Au2In", "space_group": "C2/m", "property": "relaxed structure and formation energy", "method": {"name": "r²SCAN", "program": "dft", "known_error": "On alloys and other crystals with few anions or none in our tests, it missed measured formation enthalpies by 0.05 eV per atom and volumes by 1.5% on average. Its competing phases and elements may have used any of our builds. Put on one zero, their energies agreed within 0.13 meV per atom in nine of ten, but about one magnetic run in fifty ended in another state."}, "notes": ["A learned potential took the relaxation's first steps, and DFT finished it. No distortion of lower symmetry was looked for, except any that an order of spins or orbitals brings, so the crystal may be unstable against one.", "The values with spin–orbit coupling rest on a further run, with no atom moved and the spins started along c. All the others leave it out.", "The hull is built from a list of measured and predicted phases of these elements, in the same method. Most of those were relaxed by a learned potential and then loosely by DFT, which in a few left the potential's cell as it was.", "In our tests the cohesive energies of 22 transition metals missed by 0.4 eV per atom on average, and a compound carries its elements' errors in proportion.", "The states at the Fermi level are averaged over about 0.1 eV.", "A label such as Ba1 counts that element's sites, in the structure's order.", "The formation energy is relative to bcc Ba, fcc Au and tetragonal In.", "Our list of phases has no other structure of this formula, so none was compared."], "caution": "Some of these results are doubtful; see the notes after them.", "values": {"formation_energy_eV_per_atom": -0.359, "energy_above_hull_meV_per_atom": 82, "cohesive_energy_eV_per_atom": 2.68, "band_gap_eV": 0.0, "states_at_fermi_level_per_eV_per_atom": 0.86, "unenhanced_sommerfeld_coefficient_mJ_per_K2_per_mol_of_atoms": 2.04, "density_g_per_cm3": 5.38, "volume_Å3_per_atom": 45.1, "magnetic_order": "ferrimagnetic", "kind_of_order_is_decided_in_this_method": false, "net_moment_μB_per_formula_unit": 0.01, "formation_energy_with_spin_orbit_eV_per_atom": -0.364, "band_gap_with_spin_orbit_eV": 0.0, "states_at_fermi_level_with_spin_orbit_per_eV_per_atom": 0.88, "dimensions_of_bonding": 3, "is_polar": false, "nearest_neighbours_Å": {"Ba–Au": 3.3, "Ba–In": 3.75}, "neighbours": {"Ba1": "2 Au at 3.30 Å (143° apart), 1 In at 3.75 Å and 8 Ba at 3.99 to 4.35 Å", "Ba2": "2 Au at 3.42 Å (106° apart), 1 In at 3.88 Å and 8 Ba at 3.97 to 4.39 Å", "Ba3": "2 Au at 3.41 and 3.66 Å, 8 Ba at 3.92 to 4.39 Å and 2 In at 4.11 and 4.29 Å", "Au": "8 Ba at 3.30 to 3.66 Å", "In": "12 Ba at 3.75 to 4.29 Å [cuboctahedron]"}, "lowest_mixture_of_other_formulas": [{"formula": "Ba3Au", "space_group": "P6_322", "share_of_atoms": 0.529, "formation_energy_eV_per_atom": -0.436, "structure_is_from": "our own calculations"}, {"formula": "Ba28In11", "space_group": "Imm2", "share_of_atoms": 0.322, "formation_energy_eV_per_atom": -0.395, "structure_is_by_analogy": true}, {"formula": "Ba2Au", "space_group": "Fd-3m", "share_of_atoms": 0.149, "formation_energy_eV_per_atom": -0.562, "structure_is_from": "Alexandria"}], "energy_above_that_mixture_meV_per_atom": 82}, "structure": {"cell": {"a": 10.833, "b": 15.047, "c": 6.254, "beta": 103.31}, "sites": [["Ba", "4g", 0, 0.2492, 0], ["Ba", "4i", 0.3664, 0, 0.2089], ["Ba", "8j", 0.1857, 0.1332, 0.5927], ["Au", "4h", 0, 0.3183, 0.5], ["In", "2a", 0, 0, 0]], "relaxed_in": "r²SCAN", "before_relaxation": {"source": "a calculated one from the Alexandria database", "space_group": "C2/m", "cell": {"a": 10.7, "b": 15.249, "c": 6.41, "beta": 103.59}, "sites": [["Ba", "4g", 0, 0.2453, 0], ["Ba", "4i", 0.3683, 0, 0.2016], ["Ba", "8j", 0.1903, 0.1319, 0.5921], ["Au", "4h", 0, 0.3172, 0.5], ["In", "2a", 0, 0, 0]]}}, "notes_on_the_results": {"notes": ["Its moments are too faint for the states to be ranked, so the kind of order isn't decided.", "DFT often gives a metal weak moments that the real one lacks, so this one's may not be real."]}, "run_times": {"relaxation_and_ground_state": ["The learned potential PET-MAD, first guess at the structure, which DFT may not use (11 atoms): 15 s on 4 vCPUs (AMD EPYC).", "r²SCAN single point, 2 runs (11 atoms): 23 s (80 k-points, light settings) and 77 s (24 k-points, spin-polarised) on 4 vCPUs (Intel Xeon).", "r²SCAN single point, 3 runs (11 atoms, 80 k-points, spin-polarised, light settings): 17 to 75 s each on 16 vCPUs (Intel Xeon), summing to 1.9 min.", "r²SCAN relaxation, 2 runs (11 atoms, spin-polarised): 2.4 min (200 k-points, 2 steps) and 2.8 min (90 k-points, 6 steps) on 16 vCPUs (Intel Xeon).", "r²SCAN single point with band energies (11 atoms, 200 k-points, bands at 164 k-points, spin-polarised): 3.5 min on 16 vCPUs (Intel Xeon).", "r²SCAN single point with density of states (11 atoms, 45 k-points, 360-point k-mesh for the density of states, spin-polarised): 50 s on 16 vCPUs (Intel Xeon).", "r²SCAN+SOC single point with density of states (11 atoms, 45 k-points, 360-point k-mesh for the density of states): 3.5 min on 16 vCPUs (Intel Xeon).", "Together these used 4.1 vCPU-hours."]}}